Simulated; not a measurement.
{"formula": "Ba6IrP", "space_group": "P-31m", "property": "plasma frequency and Fermi velocity", "method": {"name": "r²SCAN+rVV10", "program": "The DFT code and BoltzTraP2 26.3.1", "known_error": "In our tests on 28 metals, its plasma frequencies missed the measured ones by 13% in the median and were mostly too high, most of all in the magnets Fe and FeSn, at 1.7 and 2.6 times the measured."}, "notes": ["BoltzTraP2 interpolated the bands from 489 irreducible k-points. The sums over the Fermi surface are at 300 K, without spin–orbit coupling. The plasma frequency is Drude's, unscreened. All electrons are taken to have one mean free path λ, which isn't calculated. Correlations that make electrons heavier are left out.", "These are the figures of the magnetic order that is given, and can change much with that order.", "The remaining notes are on the crystal's structure and ground state.", "r²SCAN+rVV10 can give a metal moments that are too large, or that the real one lacks, and can choose the wrong order."], "caution": "The crystal's structure or ground state is in some doubt; see the notes after the results.", "structure": {"cell": {"a": 7.861, "c": 7.878}, "sites": [["Ba", "6k", 0.3016, 0, 0.2402], ["Ir", "1a", 0, 0, 0], ["P", "1b", 0, 0, 0.5]], "relaxed_in": "r²SCAN+rVV10", "starting_structure": "a calculated one from the Alexandria database"}, "values": {"plasma_frequency_eV": 1.65, "rms_fermi_velocity_1e5_m_per_s": 2.73, "resistivity_times_mean_free_path_1e-16_ohm_m2": 53.4, "lowest_plasma_frequency_eV": 1.29, "highest_plasma_frequency_eV": 2.2, "resistivity_times_mean_free_path_along_best_axis_1e-16_ohm_m2": 31.0, "resistivity_times_mean_free_path_along_worst_axis_1e-16_ohm_m2": 83.6, "spin_polarisation_of_current_percent": -18}, "ground_state": {"method": "r²SCAN+rVV10", "program": "dft", "energy_above_hull_meV_per_atom": 107, "magnetic_order": "ferromagnetic", "kind_of_order_is_decided_in_this_method": false}, "notes_on_the_results": {"notes": ["The plasma frequency is 1.29 eV in the ab plane and 2.20 along c, with a root mean square of 1.65.", "The resistivity times λ is 83.6 × 10⁻¹⁶ Ω m² in the ab plane and 31.0 along c, with a harmonic mean of 53.4.", "The mean plasma frequency is 1.05 eV for the majority spin and 1.27 eV for the minority spin, which add in squares. In these sums the two spins have 0.35 and 0.39 states per eV and atom, with root-mean-square velocities of 2.53 and 2.90 × 10⁵ m/s. With one relaxation time, the current's spin polarisation is 18%, in favour of the minority spin.", "The remaining notes are on the crystal's structure and ground state.", "The magnetic order is undecided, since no order with opposed spins was tried."]}, "run_times": {"this_property": ["r²SCAN+rVV10 single point with band energies, 7 runs (8 atoms, 7×7×7 k-mesh, spin-polarised): from 38 s (bands at 88 k-points) to 1.7 min (bands at 320 k-points) on 16 vCPUs (Intel Xeon), summing to 8.1 min.", "BoltzTraP2, band interpolation and Boltzmann transport, 4 runs (8 atoms, 12 bands): from 3 s (34 irreducible k-points) to 5 s (489 irreducible k-points) on 4 vCPUs (Intel Xeon), summing to 14 s.", "Together these used 2.2 vCPU-hours."]}}